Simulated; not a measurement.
{"formula": "C6H2Ag2N2O4", "space_group": "P4_3", "property": "relaxed structure and formation energy", "method": {"name": "r²SCAN+rVV10", "program": "dft", "known_error": "On molecular and organic crystals with hydrogen in our tests, none with a Hubbard U, it put 14 formation energies 0.1 eV per atom below their measured enthalpies, and made volumes 5% too small, on average. Its competing phases and elements may have used any of our builds. Put on one zero, their energies agreed within 0.13 meV per atom in nine of ten, but about one magnetic run in fifty ended in another state."}, "notes": ["The hull is built from a list of measured and predicted phases of these elements, in the same method. Most of those were relaxed by a learned potential and then loosely by DFT, which in a few left the potential's cell as it was.", "In our tests the cohesive energies of 22 transition metals missed by 0.4 eV per atom on average, and a compound carries its elements' errors in proportion.", "An organic compound can lie far above the hull and still keep, since its bonds change only over high barriers.", "The groups are judged by their atoms' distances, and leave out bonds to metals.", "A label such as Ag1 counts that element's sites, in the structure's order.", "The formation energy is relative to fcc Ag, graphite, O₂ molecules, N₂ molecules and H₂ molecules.", "Our list of phases has no other structure of this formula, so none was compared.", "r²SCAN+rVV10 puts Cu's and Ag's filled d levels too high, so such a compound's gap is typically 0.6 to 1.1 eV too narrow, and can close."], "caution": "Some of these results are doubtful; see the notes after them.", "structure": {"cell": {"a": 7.68, "c": 11.314}, "sites": [["Ag", "4a", 0.056, 0.0783, 0], ["Ag", "4a", 0.3877, 0.4153, 0.069], ["C", "4a", 0.0928, 0.3782, 0.2362], ["C", "4a", 0.0902, 0.6757, 0.7661], ["C", "4a", 0.1159, 0.3032, 0.5146], ["C", "4a", 0.164, 0.3688, 0.8401], ["C", "4a", 0.2124, 0.551, 0.8016], ["C", "4a", 0.2434, 0.4276, 0.5343], ["O", "4a", 0.1254, 0.3571, 0.9488], ["O", "4a", 0.1307, 0.5339, 0.2562], ["O", "4a", 0.1756, 0.2476, 0.7679], ["O", "4a", 0.1911, 0.2651, 0.1902], ["N", "4a", 0.1363, 0.8422, 0.7512], ["N", "4a", 0.3823, 0.5913, 0.8048], ["H", "4a", -0.0201, 0.3387, 0.5086], ["H", "4a", 0.212, 0.5651, 0.5328]], "relaxed_in": "r²SCAN+rVV10", "before_relaxation": {"source": "a measured one from the Crystallography Open Database", "space_group": "P4_3", "cell": {"a": 7.686, "c": 11.947}, "sites": [["Ag", "4a", 0.0563, 0.0757, 0], ["Ag", "4a", 0.3767, 0.4134, 0.0824], ["C", "4a", 0.0883, 0.3728, 0.2505], ["C", "4a", 0.0956, 0.6776, 0.7795], ["C", "4a", 0.1179, 0.3119, 0.5273], ["C", "4a", 0.1652, 0.3679, 0.8497], ["C", "4a", 0.2146, 0.5507, 0.8145], ["C", "4a", 0.2458, 0.4344, 0.5498], ["O", "4a", 0.132, 0.3519, 0.9511], ["O", "4a", 0.1334, 0.5223, 0.2789], ["O", "4a", 0.1725, 0.2515, 0.7788], ["O", "4a", 0.1768, 0.2663, 0.1965], ["N", "4a", 0.1436, 0.8413, 0.7636], ["N", "4a", 0.3864, 0.5888, 0.8195], ["H", "4a", 0.0024, 0.3469, 0.5217], ["H", "4a", 0.2165, 0.5518, 0.5512]]}}, "values": {"formation_energy_eV_per_atom": -0.351, "energy_above_hull_meV_per_atom": 264, "cohesive_energy_eV_per_atom": 5.24, "band_gap_eV": 1.68, "gap_is_direct": true, "least_direct_gap_eV": 1.68, "density_g_per_cm3": 3.8, "volume_Å3_per_atom": 10.43, "magnetic_order": "none", "covalent_groups_of_non_metals_per_formula_unit": {"C6H2N2O4": 1}, "dimensions_of_bonding": 3, "is_polar": true, "nearest_neighbours_Å": {"C–H": 1.08, "C–O": 1.24, "C–N": 1.33, "Ag–N": 2.21, "Ag–O": 2.28}, "neighbours": {"Ag1": "4 O at 2.28 to 2.79 Å, 1 N at 2.33 Å and 2 Ag at 3.02 Å [1 more O at 3.07 Å]", "Ag2": "1 N at 2.21 Å and 3 O (1 at 2.34, 1 at 2.38 and 1 at 2.47 Å) [AgNO₃, with angles of 73 to 148°]", "C1 and C4": "2 O at 1.24 to 1.27 Å (126 to 127° apart) and 1 C at 1.50 to 1.51 Å", "C2 and C5": "1 N at 1.34 Å and 2 C at 1.40 to 1.51 Å", "C3 and C6": "1 H at 1.08 Å, 1 N at 1.33 to 1.34 Å and 1 C at 1.39 Å (N–C–C 121°)", "O1": "1 C at 1.27 Å and 2 Ag at 2.28 and 2.47 Å", "O2 and O3": "1 C at 1.24 to 1.25 Å and 1 Ag at 2.38 to 2.45 Å (C–O–Ag 117 to 121°)", "O4": "1 C at 1.26 Å and 3 Ag (1 at 2.34, 1 at 2.70 and 1 at 2.79 Å)", "N1 and N2": "2 C at 1.33 to 1.34 Å (118° apart) and 1 Ag at 2.21 to 2.33 Å", "H1 and H2": "1 C at 1.08 Å"}, "shortest_distances_of_other_pairs_Å": {"Ag–C": 2.96}, "lowest_mixture_of_other_formulas": [{"formula": "C3H3O3N3", "space_group": "C2/c", "share_of_atoms": 0.5, "formation_energy_eV_per_atom": -0.711, "structure_is_from": "the Materials Project"}, {"formula": "CO2", "space_group": "Pa-3", "share_of_atoms": 0.188, "formation_energy_eV_per_atom": -1.384, "structure_is_from": "the Materials Project"}, {"formula": "C", "share_of_atoms": 0.188}, {"formula": "Ag", "share_of_atoms": 0.125}], "energy_above_that_mixture_meV_per_atom": 264}, "measured": ["Measured at an unlisted temperature: a = 7.686 Å and c = 11.947 Å (Yang et al., Crystal Growth & Design, 2004; COD 4505332). The relaxed volume is 5.5% smaller. In the measured cell, the relaxed fractional coordinates put every atom within 0.19 Å of its measured place.", "Measured: volume 11.03 Å³/atom (293 K, diffraction)."], "notes_on_the_results": {"notes": ["DFT reaches this structure both by itself and after a learned potential has taken the relaxation's first steps. No distortion of lower symmetry was looked for, except any that an order of spins or orbitals brings, so the crystal may be unstable against one.", "Its volume ends 5% smaller than in the measured structure from which it began.", "Through its 4 O and 1 N, Ag1 shares an edge with 1 Ag, and corners with 3 Ag (Ag–O–Ag 67 to 143°). Through its 3 O and 1 N, Ag2 shares an edge with 1 Ag, and a corner with 1 Ag (Ag–O–Ag 143°). That count leaves out C.", "No moments survive from a start with parallel spins.", "The band gap is direct, at Γ."]}, "run_times": {"relaxation_and_ground_state": ["The learned potential PET-MAD, first guess at the structure, which DFT may not use (64 atoms): 50 s on 4 vCPUs (AMD EPYC).", "r²SCAN+rVV10 single point, 3 runs (64 atoms): from 20 s to 26 s (both of those: 18 k-points, spin-polarised) on 16 vCPUs (AMD EPYC), summing to 68 s.", "r²SCAN+rVV10 relaxation, 2 runs (64 atoms): 24 s (8 k-points, 8 steps) and 44 s (18 k-points, 10 steps) on 16 vCPUs (AMD EPYC).", "r²SCAN+rVV10 single point with band energies, 2 runs (64 atoms, 18 k-points): 11 s (bands at 3 k-points) and 26 s (bands at 32 k-points) on 16 vCPUs (AMD EPYC).", "Together these used 49 vCPU-minutes."]}}